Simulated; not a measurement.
{"formula": "AgAlSe2", "space_group": "I-42d", "property": "the gap in a hybrid whose exact exchange follows the crystal's screening at every distance", "method": {"name": "a range-separated dielectric-dependent hybrid, starting from the crystal as relaxed in r²SCAN", "program": "dft", "run_in": "DD-RSH-CAM with spin–orbit coupling", "in_general": "DD-RSH-CAM (Chen et al., 2018, Phys. Rev. Materials 2, 073803) has full exact exchange at short range, and at long range a share 1/ε∞, by r²SCAN. Elements beyond Ni bring spin–orbit coupling, except beside some lanthanides. Zero-point motion is omitted. On 37 semiconductors without O or Cu, at measured cells, its mean error was 0.16 eV, and plain HSE06's 0.22. Many oxides' gaps are 0.5 to 1 eV too wide. The DFT code gives the permittivity, the screening and the levels. Our own scripts fit the range, and find the band edges, taking levels between the k-mesh's points from a like hybrid of shorter range."}, "notes": ["The DFT code calculated the crystal as relaxed in r²SCAN, with no atom moved, and made its orbitals self-consistent in the dielectric-dependent hybrid DD-RSH-CAM. Here its share of exact exchange falls from 100% at short range to 16.4% at long range, and the rest is PBE's. The share is half way down when two electrons are 0.39 Å apart."], "structure": {"cell": {"a": 6, "c": 10.939}, "sites": [["Ag", "4a", 0, 0, 0], ["Al", "4b", 0, 0, 0.5], ["Se", "8d", 0.2876, 0.25, 0.125]], "relaxed_in": "r²SCAN", "starting_structure": "a measured one from the Crystallography Open Database"}, "values": {"band_gap_by_DD-RSH-CAM_in_eV": 2.85, "excess_of_the_least_direct_gap_over_the_band_gap_by_DD-RSH-CAM_in_eV": 0, "electronic_permittivity_by_r²SCAN": 6.1, "inverse_range_of_the_screening_in_Å⁻¹": 1.21}, "notes_on_the_results": {"notes": ["The share at long range is the inverse of the electronic permittivity, which by perturbation theory in r²SCAN is 6.10, the mean of the principal values 5.88, 6.20 and 6.20.", "The inverse range, μ = 1.21 Å⁻¹, is fitted to the screening, as calculated at 794 wavevectors in the random-phase approximation on r²SCAN's bands.", "Band gap in DD-RSH-CAM, with spin–orbit coupling: 2.85 eV, direct, at Γ. Without the coupling the band gap is 2.92 eV."]}, "run_times": {"this_calculation": ["r²SCAN DFPT permittivity and Born charges with their ground state (8 atoms, 75 k-points, 75-point k-mesh for the density and further k-points of its own for the field's response): 45 s on 4 vCPUs (AMD EPYC).", "RPA@r²SCAN dielectric matrix at one q-point with its ground state (8 atoms, 4 k-points, 821 empty bands, 150 eV screening cutoff): 11 s on 16 vCPUs (AMD EPYC).", "DD-RSH-CAM single point (8 atoms, 75 k-points): 2.2 min on 16 vCPUs (Intel Xeon).", "DD-RSH-CAM's screened stand-in single point with band energies (8 atoms, 75 k-points, bands at 4 k-points): 48 s on 16 vCPUs (AMD EPYC).", "r²SCAN+SOC single point with band energies (8 atoms, 32 k-points, with a search for the band edges over many further k-points): 11 s on 16 vCPUs (AMD EPYC).", "DD-RSH-CAM+SOC single point (8 atoms, 75 k-points): 3.1 min on 16 vCPUs (AMD EPYC).", "DD-RSH-CAM's screened stand-in+SOC single point with band energies (8 atoms, 75 k-points, bands at 1 k-point): 3.1 min on 32 vCPUs (Intel Xeon).", "Together these used 3.4 vCPU-hours."]}}